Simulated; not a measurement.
{"step": "TiI* → Ti* + I*", "covered_by": "Al(CH3)*, 8 in the cell, or 5.7 a nm²", "face": "Al₃Ti(110)", "about": "Part of a network of reactions for the thermal atomic layer deposition of Al3Ti on itself. The slab was cut from the crystal at rev-vdW-DF2's lattice (a = 3.833, c = 8.610 Å), and is 8.1 Å thick, with its lowest 57% of atoms held and Al outermost. In rev-vdW-DF2 it had the lowest surface energy of 23 endings of 9 low-index faces that aren't polar, each in its smallest cell, at chemical potentials midway between those of the film's equilibria with its two neighbouring solids. In rev-vdW-DF2's tests of this slab with Cl, CO and an adatom, a finer k-mesh than the energies' moved an energy of adsorption by up to 0.03 eV (1.9%), a wider cell (where the site was the same) by 0.007 eV (0.5%), and more held layers by 0.07 eV (4.5%), where the percentages are of those energies' mean size.", "method": "Plane-wave PAW DFT in our DFT code. rev-vdW-DF2 made the structures and vibrations, from starts that learned potentials proposed, and r²SCAN+rVV10, optB88-vdW and RPBE are single points on those structures. optB88-vdW is close kin to rev-vdW-DF2, so their agreement shows little. RPBE has no dispersion, so it binds large fragments too weakly, to the slab and to each other. A star marks what is adsorbed. Energies are electronic, with no zero-point energy unless they say so. PET-MAD ran with D3 dispersion. The slab is Al66Ti18, with its lowest 48 atoms held, in a cell of 1.40 nm² by 25 Å, with a dipole correction. Its k-mesh is 2×2 shifted for structures and 3×3 shifted for energies, which are extrapolated from a Gaussian smearing of 0.2 eV. Each energy had a search for lower electronic states. rev-vdW-DF2's also tested for a magnet, and the other methods have spin only where it found one. In a bond or a structure the slab's atoms are marked (s) and the layer's (l), and z is from the slab's highest atom under the layer alone. Atoms count as bonded within 1.22 times the sum of their covalent radii plus 0.1 Å, and hollows of different stacking aren't told apart. Wavenumbers are with the slab held still, so by the reduced mass the stretch of a bond to one of its atoms is too low, by up to about half where that atom is much the lighter. The layer is held still too, so the stretch of a heavy atom's bond to one of its light atoms can be several times too low. The layer's copies are spectators, and whatever the equation names is added to them. Every structure has that same count, which stay whole on the slab but are arranged anew, and its energy is taken against the layer alone, as its own search arranged it, which needn't be the lowest way. What is added can squeeze the spectators into the rest of a small cell, which can cost more than on a wide face at this coverage. Only a metal atom that is added, bare or in a complex, may bond to spectators, and not if one of its ligands is their like. Any other bond to one counts as another species, and so as another step. Whether such a layer would form, or last at a process's temperature, isn't tested here. Each reactant and product is at its lowest found, in a cell of its own with the whole layer.", "the_layer_alone_in_rev-vdW-DF2": {"copies_by_their_bonds": {"Al to 5 Al": 3, "Al to 4 Al and 1 Ti": 2, "Al to 2 Al": 2, "Al to 3 Al and 1 Ti": 1}, "contacts_of_bonding_length_between_copies": {"Al–Al": 6}}, "search": "The learned potential PET-MAD began 18 scans and 40 guesses with the bonds half made, tried tops in 64 further arrangements of the spectators, and refined the lowest.", "known_errors": ["Against 15 barriers of small molecules on Ru, Rh, Ir and NiAl, derived from measurements (three are those of functionals that match molecular beams, one of them RPBE), the mean absolute error was 0.41 eV (46% of the mean size) in rev-vdW-DF2, 0.50 (55%) in r²SCAN+rVV10, 0.35 (39%) in optB88-vdW and 0.16 (18%) in RPBE. On average rev-vdW-DF2 put the 7 from the gas 0.56 eV (77%) too low, the 5 splittings on the surface 0.29 eV (31%) too low and the 3 recombinations 0.28 eV (22%) too high. In rev-vdW-DF2, 29 differences between them of over 0.2 eV (0.87 on average) were 58% off, and 86% had the right sign. So rev-vdW-DF2 missed our pass mark (0.2 eV and 25%, with differences under 50% off and 85% right in sign). RPBE met it. Trends between faces are barely tested. No measured case had a halogen, a precursor or a large ligand, or was on Mo or a silicide.", "In all 26 whole reactions that were checked against tabulated enthalpies (of metal halides, carbonyls and RuO₄), all four methods put the way from the gaseous precursor to the film too far uphill, by a mean 1.6 to 1.9 eV a molecule (47% to 57% of the mean size). Their spread doesn't show this error, and how it's shared among the steps is unknown.", "That check is of clean faces. Among spectators only two values were checked, water's binding among O on Ru and CO's barrier to burning among O on Rh (with 0.44 of a layer, against the measured 0.5), and the mean absolute error was 0.18 eV (20% of the mean size) in rev-vdW-DF2, 0.33 (37%) in r²SCAN+rVV10, 0.18 (21%) in optB88-vdW and 0.27 (30%) in RPBE. These are too few for a pass.", "A lower arrangement may exist. A fragment that is no step's reactant has seldom had such a start.", "Of 161 random states and tops on covered faces, a search twice as long from another seed found one lower by over 0.1 eV for 29 (18%), by 1.12 eV at most, and only a higher one for 25. It found one for 1 of the 2 that had none.", "In 14 random cases with no spin in the narrower cells, VASP's r²SCAN+rVV10 gave the saddles' heights over their two ends within 0.008 eV of this program's on average (1.0% of their mean size), and 0.04 eV at worst."], "outcome": "Its barrier is unknown, which doesn't show that the step is slow. At the top that was found, a spectator had reacted or been pushed off, or an atom of the slab had left its site. That may mean that the layer leaves it no room or reacts with it, or only that the search failed.", "reaction_energy_eV": {"covered": {"rev-vdW-DF2": 0.25, "r²SCAN+rVV10": 0.21, "optB88-vdW": 0.25, "RPBE": 0.2, "range": "0.05 eV, 22% of their mean size (0.04 eV without RPBE)", "signs": "agree"}, "clean": {"rev-vdW-DF2": 0.76, "r²SCAN+rVV10": 0.86, "optB88-vdW": 0.76, "RPBE": 0.89}}, "run_times": ["a search for a fragment's layers with the learned potential PET-MAD (194 atoms): 8,854 s on 16 vCPUs (AMD EPYC).", "anneals by molecular dynamics, and relaxations with a learned potential, and not DFT (124 atoms): 138 s on one shared H100.", "relaxations with a learned potential, and not DFT (124 atoms): 2 s on one shared H100.", "rev-vdW-DF2 relaxation of a slab in our DFT code, 4 runs (124 atoms): 202 to 288 s each on 16 vCPUs (AMD EPYC).", "rev-vdW-DF2 single point on a slab in our DFT code, with a search for lower electronic states, 4 runs (124 to 126 atoms): 39 to 277 s each on 16 vCPUs (AMD EPYC, Intel Xeon).", "a search for a fragment's poses with the learned potential PET-MAD (86 atoms): 117 s on 16 vCPUs (AMD EPYC).", "a search for a step's saddles with the learned potential PET-MAD, 2 runs (86 to 126 atoms): 709 to 1,661 s each on 16 vCPUs (AMD EPYC, Intel Xeon).", "a search for a fragment's poses among spectators with the learned potential PET-MAD (126 atoms): 825 s on 16 vCPUs (Intel Xeon).", "rev-vdW-DF2 search for a saddle and its ends in our DFT code, with the learned potential PET-MAD choosing the steps (126 atoms): 3,628 s on 16 vCPUs (AMD EPYC).", "r²SCAN+rVV10 single point on a slab in our DFT code, with a search for lower electronic states, 2 runs (124 to 126 atoms): 127 to 177 s each on 16 vCPUs (AMD EPYC).", "optB88-vdW single point on a slab in our DFT code, with a search for lower electronic states, 2 runs (124 to 126 atoms): 47 to 105 s each on 16 vCPUs (AMD EPYC, Intel Xeon).", "RPBE single point on a slab in our DFT code, with a search for lower electronic states, 2 runs (124 to 126 atoms): 37 to 79 s each on 16 vCPUs (AMD EPYC, Intel Xeon).", "rev-vdW-DF2 force constants of an adsorbate by finite differences in our DFT code (126 atoms): 184 s on 16 vCPUs (AMD EPYC)."]}